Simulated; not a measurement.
{"formula": "Tl2Te3", "space_group": "Cc", "property": "relaxed structure and ground state", "method": {"name": "HSEsol", "program": "dft", "in_general": "The crystal is relaxed with density functional theory in a plane-wave PAW code, using HSEsol, a hybrid of PBEsol with a quarter of exact exchange at short range, with spin. DFT starts from a learned potential's guess (PET-MAD or PET-OMat) where that lies near the starting structure, and from the starting structure too where the guess goes far. A few collinear magnetic orders are tried wherever a moment survives, and the relaxation keeps the starting symmetry unless such an order lowers it. All this is at 0 K, for perfectly ordered crystals, without zero-point energy, spin–orbit coupling, a Hubbard U or long-range dispersion forces. Here r²SCAN relaxes each crystal first and searches its magnetic orders. HSEsol then relaxes it again on a coarser k-mesh, and its energy is corrected to the usual mesh by the change that r²SCAN shows between the two. In HSE06, where we tested it, that leaves an error of about 2 meV per atom in an insulator, and up to 20 in a metal. Where both functionals give a crystal no moments and a gap of over 0.15 eV, and r²SCAN shows that the coarser mesh displaces its structure, that is corrected in the same way.", "caveats": ["Spin–orbit coupling, which is left out, may narrow or close this gap. In our tests on 202 insulators with thallium, pooled over methods from PBE and r²SCAN to hybrids and G₀W₀, it took 0.15 eV off the gap in the median, and up to 1.0.", "HSEsol keeps HSE06's screening length, which HSE06's authors chose partly by its agreement with 13 solids' measured band gaps, and this crystal may have been among them."]}, "structure": {"cell": {"a": 11.866, "b": 6.671, "c": 10.225, "beta": 122.31}, "sites": [["Tl", "4a", 0, -0.001, 0], ["Tl", "4a", 0.0743, 0.4166, 0.7494], ["Te", "4a", 0.271, 0.2357, 0.5276], ["Te", "4a", 0.2866, 0.3522, 0.1423], ["Te", "4a", 0.3279, 0.0529, 0.8019]], "relaxed_in": "HSEsol", "starting_structure": "a calculated one from the Materials Project", "before_relaxation": {"space_group": "Cc", "cell": {"a": 12.097, "b": 6.817, "c": 10.457, "beta": 122.33}, "sites": [["Tl", "4a", 0, 0.005, 0], ["Tl", "4a", 0.0784, 0.4161, 0.7489], ["Te", "4a", 0.2714, 0.2302, 0.5261], ["Te", "4a", 0.2907, 0.3603, 0.1401], ["Te", "4a", 0.3293, 0.0441, 0.7971]]}}, "values": {"volume_Å3_per_atom": 34.2, "density_g_per_cm3": 7.69, "formation_energy_eV_per_atom": -0.156, "band_gap_eV": 0.69, "least_direct_gap_eV": 1.1, "magnetic_order": "none"}, "notes_on_the_results": {"notes": ["Relaxed Tl₂Te₃: space group Cc, 10 atoms in the primitive cell, 34.20 Å³ per atom, 7.69 g/cm³", "Neighbours: Tl1 has 7 Te at 3.30 to 3.73 Å and 1 Tl at 3.54 Å [1 more Te at 4.18 Å]. Tl2 has 8 Te at 3.37 to 3.90 Å and 1 Tl at 3.54 Å [1 more Te at 4.21 Å]. Te1 has 3 Te (1 at 2.79, 1 at 2.96 and 1 at 3.34 Å, the nearest two 94° apart) and 4 Tl at 3.38 to 3.73 Å. Te2 has 2 Te at 2.96 and 3.06 Å and 6 Tl at 3.30 to 3.73 Å. Te3 has 3 Te (1 at 2.79, 1 at 3.06 and 1 at 3.34 Å) and 5 Tl at 3.37 to 3.90 Å.", "DFT ends in this structure both from the starting structure and from a learned potential's guess.", "Formation energy: −0.156 eV per atom, from hcp Tl (space group P6_3/mmc) and trigonal Te (space group P3_121).", "Magnetism: no moments.", "r²SCAN had relaxed the crystal to 36.59 Å³ per atom.", "Band gap (HSEsol): 0.69 eV, indirect, from a point near k = (0.43, 0, −0.57) to a point near k = (0, 0.44, 0). The least direct gap is 1.10 eV, at a point near k = (0.06, 0.54, 0.01). Spin–orbit coupling, which is left out, may narrow or close this gap. In our tests on 202 insulators with thallium, pooled over methods from PBE and r²SCAN to hybrids and G₀W₀, it took 0.15 eV off the gap in the median, and up to 1.0. On this structure r²SCAN's gap is 0.53 eV, and its least direct gap is 0.86 eV. Here k is in the reciprocal axes of the conventional cell."]}, "run_times": {"this_calculation": ["r²SCAN single point, 4 runs (10 atoms): from 7 s (30 k-points) to 23 s (144 k-points) on 4 vCPUs (AMD EPYC), summing to 69 s.", "r²SCAN relaxation, 4 runs (10 atoms): from 5 s (36 k-points, 2 steps) to 46 s (63 k-points, 11 steps) on 16 vCPUs, summing to 68 s.", "HSEsol relaxation (10 atoms, 30 k-points, 8 steps): 13 min on 16 vCPUs (AMD EPYC).", "r²SCAN single point with band energies, 3 runs (10 atoms, 72 k-points): from 11 s (bands at 45 k-points) to 16 s (bands at 115 k-points) on 16 vCPUs (AMD EPYC), summing to 40 s.", "HSEsol single point with band energies (10 atoms, 48 k-points, bands at 9 k-points): 5.9 min on 16 vCPUs (Intel Xeon).", "Together these used 5.5 vCPU-hours."]}}